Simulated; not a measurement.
{"formula": "Cs4OsH6", "space_group": "Im-3m", "property": "relaxed structure and formation energy", "method": {"name": "r²SCAN+rVV10", "program": "dft"}, "notes": ["A learned potential took the relaxation's first steps, and DFT finished it. No distortion of lower symmetry was looked for, except any that an order of spins or orbitals brings, so the crystal may be unstable against one.", "The values with spin–orbit coupling rest on a further run, with no atom moved and the spins started along c. All the others leave it out.", "The hull is built from a list of measured and predicted phases of these elements, in the same method. Most of those were relaxed by a learned potential and then loosely by DFT, which in a few left the potential's cell as it was.", "In our tests the cohesive energies of 22 transition metals missed by 0.4 eV per atom on average, and a compound carries its elements' errors in proportion.", "The states at the Fermi level are averaged over about 0.1 eV.", "The formation energy leaves out zero-point energy, which matters with so much hydrogen.", "The formation energy is relative to bcc Cs, hcp Os and H₂ molecules.", "r²SCAN+rVV10 can give a metal moments that are too large, or that the real one lacks, and can choose the wrong order."], "caution": "Some of these results are doubtful; see the notes after them.", "values": {"formation_energy_eV_per_atom": -0.164, "energy_above_hull_meV_per_atom": 146, "cohesive_energy_eV_per_atom": 2.5, "band_gap_eV": 0.0, "states_at_fermi_level_per_eV_per_atom": 0.35, "unenhanced_sommerfeld_coefficient_mJ_per_K2_per_mol_of_atoms": 0.83, "density_g_per_cm3": 3.92, "volume_Å3_per_atom": 28.03, "magnetic_order": "ferromagnetic", "kind_of_order_is_decided_in_this_method": false, "net_moment_μB_per_formula_unit": 0.48, "formation_energy_with_spin_orbit_eV_per_atom": -0.169, "band_gap_with_spin_orbit_eV": 0.0, "states_at_fermi_level_with_spin_orbit_per_eV_per_atom": 0.42, "dimensions_of_bonding": 3, "is_polar": false, "nearest_neighbours_Å": {"Os–H": 1.75, "Cs–H": 3.03}, "neighbours": {"Cs": "6 H at 3.03 Å", "Os": "6 H at 1.75 Å [OsH₆ octahedron]", "H": "1 Os at 1.75 Å and 4 Cs at 3.03 Å"}, "shortest_distances_of_other_pairs_Å": {"Cs–Os": 3.69}, "lowest_mixture_of_other_formulas": [{"formula": "Cs3OsH7", "space_group": "Fmm2", "share_of_atoms": 0.5, "formation_energy_eV_per_atom": -0.347, "structure_is_from": "Alexandria"}, {"formula": "CsH", "space_group": "Pm-3m", "share_of_atoms": 0.455, "formation_energy_eV_per_atom": -0.3, "structure_is_from": "the Materials Project"}, {"formula": "Os", "share_of_atoms": 0.045}], "energy_above_that_mixture_meV_per_atom": 146}, "structure": {"cell": {"a": 8.511}, "sites": [["Cs", "8c", 0.25, 0.25, 0.25], ["Os", "2a", 0, 0, 0], ["H", "12e", 0.2057, 0, 0]], "relaxed_in": "r²SCAN+rVV10", "before_relaxation": {"source": "a calculated one, made by putting other elements into a structure from the Materials Project or the Crystallography Open Database and relaxing it with the learned potential PET-OMat", "space_group": "Im-3m", "cell": {"a": 8.757}, "sites": [["Cs", "8c", 0.25, 0.25, 0.25], ["Os", "2a", 0, 0, 0], ["H", "12e", 0.2008, 0, 0]]}}, "notes_on_the_results": {"notes": ["Another structure of this formula, one built by analogy with a form of Li₄OsH₆, in space group R-3c, lies 56 meV per atom below the crystal. That structure has a formation energy of −0.221 eV per atom and 21.7 Å³ per atom, and is listed with 22 atoms in its primitive cell. On its own mesh of k-points, that structure's gap is 0.2 eV in r²SCAN+rVV10 (a full calculation, which looks between those k-points, may find it up to 1 eV narrower, or closed).", "The CsH in the mixture lies 7 meV per atom below a measured form, which is in space group Fm-3m (COD 9008622).", "The magnetic order is undecided, since the lowest states are too close to rank with confidence.", "A distortion to a lower symmetry strains the crystal by up to 1.0% and shifts atoms by up to 0.02 Å, which is averaged out in the structure that is given.", "Spin–orbit coupling takes its largest spin moment from 0.20 to 0.12 μB."], "on_the_method": {"known_error": "On compounds with a large volume per atom in our tests, it missed measured formation enthalpies by 0.06 eV per atom and volumes by 1.7% on average. Its competing phases and elements may have used any of our builds. Put on one zero, their energies agreed within 0.13 meV per atom in nine of ten, but about one magnetic run in fifty ended in another state."}}, "run_times": {"relaxation_and_ground_state": ["r²SCAN+rVV10 single point (11 atoms, 3×3×3 k-mesh, spin-polarised): 61 s on 4 vCPUs (Intel Xeon).", "r²SCAN+rVV10 relaxation, 2 runs (spin-polarised, 4 steps): 9 s (11 atoms, 5×5×5 k-mesh) and 26 s (22 atoms, 75 k-points) on 16 vCPUs (Intel Xeon).", "r²SCAN+rVV10 single point, 7 runs (11 atoms): from 12 s (5×5×5 k-mesh, spin-polarised, light settings) to 32 s (256 k-points, spin-polarised) on 4 vCPUs (Intel Xeon), summing to 2.0 min.", "r²SCAN+rVV10 single point, 8 runs (spin-polarised): from 8 s (22 atoms, 54 k-points, light settings) to 28 s (22 atoms, 108 k-points, light settings) on 16 vCPUs, summing to 2.4 min.", "r²SCAN+rVV10 single point with band energies (11 atoms, 288 k-points, bands at 153 k-points, spin-polarised): 26 s on 16 vCPUs (Intel Xeon).", "r²SCAN+rVV10 single point with density of states (11 atoms, 4×4×4 k-mesh, 8×8×8 k-mesh for the density of states, spin-polarised): 14 s on 16 vCPUs (Intel Xeon).", "r²SCAN+rVV10+SOC single point with density of states (11 atoms, 4×4×4 k-mesh, 8×8×8 k-mesh for the density of states): 29 s on 16 vCPUs (AMD EPYC).", "Together these used 79 vCPU-minutes."]}}